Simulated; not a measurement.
{"formula": "MoSeS", "space_group": "P-3m1", "property": "point defect", "of": {"defect": "Ni on Mo's site"}, "method": {"name": "HSE06 supercell at one k-point, with the atoms held where r²SCAN+rVV10 left them after a search in PBEsol, and corrected for its size", "program": "VASP 6.6.1, with our DFT code for the band gap and the permittivities, and pydefect 0.10.1 for the correction", "known_error": "Twelve levels of V to Ni in five semiconductors, none an oxide or halide, lay 0.2 eV too near the valence band on average and up to 0.75."}, "notes": ["Charges from +2 to −4 were calculated, in a supercell of 54 atoms whose images lie 9.7 Å apart. There, at one mean-value k-point, away from Γ, VASP relaxed 37 defect structures with PBEsol, and then, with r²SCAN+rVV10, the best at each charge that the defect held. A relaxation stops, often at its first step in the second functional, once it is predicted to gain under 4 meV more in the first or 8 meV in the second, and that gain is counted. One that runs out of steps may have up to 50 meV left. The size correction (after Kumagai and Oba) uses a static permittivity of 6.1 to 15.8 by axis."], "caution": "Some of these results are doubtful; see the notes after them.", "values": {"stable_charges": null, "transition_levels": null}, "structure": {"cell": {"a": 3.241, "c": 12.871}, "sites": [["Mo", "2c", 0, 0, 0.2375], ["Se", "2d", "1/3", "2/3", 0.3688], ["S", "2d", "1/3", "2/3", 0.1193]], "relaxed_in": "r²SCAN+rVV10", "starting_structure": "a calculated one from the Materials Project"}, "ground_state": {"method": "r²SCAN+rVV10", "program": "our DFT code", "energy_above_hull_meV_per_atom": 16, "magnetic_order": "none"}, "notes_on_the_results": {"notes": ["VASP then ran HSE06 on eight of the defect's structures and on the perfect cell, with the atoms held. Those are the states that were stable in r²SCAN or might become so, with any other spin that lay lowest in PBEsol but that neither of the two could hold, and the hybrid hasn't tested any other charge. The valence-band top is the perfect cell's highest level, moved by r²SCAN's step from its k-point to the true top, and the gap of 1.3 eV is HSE06's by our DFT code.", "Its levels in HSE06 aren't settled, since not every run finished soundly.", "Counting from the valence-band top, the study from r²SCAN+rVV10's energies, in the same gap, has (+1/0) at 0.06 eV; (0/−1) at 0.53 eV; (−1/−2) at 1.01 eV.", "These further numbers aren't settled. A state at a charge of −4 isn't counted, since a carrier is held only weakly or loosely, and a distortion that wasn't calculated might trap it. If it is counted, then by HSE06's own states, at +1, 0, −1, −2, −3 and −4, (0/−1) lies 0.53 eV above the valence-band top, (−1/−2) lies 0.15 eV below the conduction-band bottom and (−2/−4) lies 0.12 eV below the conduction-band bottom. The energy of so spread an electron depends on the cell. At its one k-point, the perfect crystal's lowest empty level lies 0.32 eV above the conduction-band bottom, and the electron gains up to 0.12 eV by exchange with itself.", "The remaining notes are on the crystal's structure and ground state.", "At its size, the gap in r²SCAN+rVV10 is typically 20 to 40% too narrow, by our tests, and can be under half the real one."]}, "run_times": {"this_property": ["Our DFT code, r²SCAN single point, 2 runs (6 atoms): 4 s (98 k-points) and 16 s (432 k-points) on 4 vCPUs.", "Our DFT code, r²SCAN single point with band energies, 4 runs (6 atoms, 225 k-points): from 3 s (bands at 21 k-points) to 8 s (bands at 31 k-points) on 4 vCPUs, summing to 25 s.", "Our DFT code, HSE06 single point with band energies (6 atoms, 225 k-points, bands at 3 k-points): 1.7 min on 16 vCPUs (Intel Xeon).", "Our DFT code, HSE06 single point (6 atoms, 225 k-points): 18 s on 16 vCPUs (AMD EPYC).", "Our DFT code, r²SCAN DFPT Γ-point phonons, permittivity and Born charges with their ground state (6 atoms, 225 k-points, further k-points of its own for the field's response): 49 s on 4 vCPUs (Intel Xeon 6975P-C).", "pydefect, finite-size charge corrections, 53 runs: 2 to 5 s each on 4 vCPUs, summing to 2.3 min.", "Its runs, timed or not, include those on the perfect crystal, and the semilocal search for the defect's structures."]}}